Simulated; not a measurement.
{"formula": "CuGaTeS", "space_group": "Cc", "property": "infrared spectrum", "method": {"name": "r²SCAN, from the harmonic vibrations at Γ and the Born charges", "program": "dft", "known_error": "In our tests of r²SCAN on 200 measured infrared and Raman lines of 41 crystals, half of the frequencies were within 1.6% and nine in ten within 7%, soft ones worst, but no intensity was compared with a measurement."}, "notes": ["By symmetry, the optical modes are 10A′ + 11A″, seen in both Raman and infrared spectra.", "Only a few kinds of bond are examined in naming a mode's motion, so it may also stretch others.", "The lines are at their harmonic, transverse frequencies. Stability away from Γ wasn't calculated. Intensities are areas, averaged over directions and for a mole of the formula as it's written. A relative one has the largest as 100. Brackets give the direction of the field that is absorbed. Only the main shares of the kinetic energy are given.", "The values leave out spin–orbit coupling.", "The remaining notes are on the crystal's structure and ground state.", "r²SCAN puts Cu's and Ag's filled d levels too high, so such a compound's gap is typically 0.6 to 1.1 eV too narrow, and can close."], "values": {"infrared_active_lines": 21, "strongest_line_cm-1": 320, "its_intensity_km_per_mol": 285, "total_intensity_km_per_mol": 877, "highest_polar_longitudinal_frequency_cm-1": 346, "lines": [{"frequency_cm-1": 71, "symmetry": "A″ (∥ b)", "relative_intensity": 0, "raman_active": true, "kinetic_energy": "Cu 47%, Te 39%"}, {"frequency_cm-1": 71, "symmetry": "A′ (⊥ b)", "relative_intensity": 0, "raman_active": true, "kinetic_energy": "Cu 46%, Te 37%"}, {"frequency_cm-1": 90, "symmetry": "A″ (∥ b)", "relative_intensity": 0, "raman_active": true, "kinetic_energy": "Te 39%, Ga 31%, Cu 27%"}, {"frequency_cm-1": 91, "symmetry": "A′ (⊥ b)", "relative_intensity": 2, "raman_active": true, "kinetic_energy": "Cu 55%, Te 20%, Ga 17%"}, {"frequency_cm-1": 98, "symmetry": "A′ (⊥ b)", "relative_intensity": 0, "raman_active": true, "kinetic_energy": "Ga 61%"}, {"frequency_cm-1": 103, "symmetry": "A″ (∥ b)", "relative_intensity": 0, "raman_active": true, "kinetic_energy": "Cu 50%, Ga 25%, Te 16%"}, {"frequency_cm-1": 140, "symmetry": "A″ (∥ b)", "relative_intensity": 0, "raman_active": true, "kinetic_energy": "Cu 71%, Te 21%"}, {"frequency_cm-1": 142, "symmetry": "A′ (⊥ b)", "relative_intensity": 0, "raman_active": true, "kinetic_energy": "Cu 71%, Te 23%"}, {"frequency_cm-1": 159, "symmetry": "A″ (∥ b)", "relative_intensity": 3, "raman_active": true, "kinetic_energy": "Te 60%, Cu 38%"}, {"frequency_cm-1": 160, "symmetry": "A′ (⊥ b)", "relative_intensity": 7, "raman_active": true, "kinetic_energy": "Cu 50%, Te 47%"}, {"frequency_cm-1": 182, "symmetry": "A″ (∥ b)", "relative_intensity": 0, "raman_active": true, "kinetic_energy": "Ga 48%, Cu 39%"}, {"frequency_cm-1": 189, "symmetry": "A′ (⊥ b)", "relative_intensity": 4, "raman_active": true, "kinetic_energy": "Ga 51%, Te 34%"}, {"frequency_cm-1": 190, "symmetry": "A″ (∥ b)", "relative_intensity": 3, "raman_active": true, "kinetic_energy": "Te 48%, Ga 44%"}, {"frequency_cm-1": 206, "symmetry": "A′ (⊥ b)", "relative_intensity": 35, "raman_active": true, "kinetic_energy": "Ga 60%, Te 39%"}, {"frequency_cm-1": 215, "symmetry": "A″ (∥ b)", "relative_intensity": 10, "raman_active": true, "kinetic_energy": "Ga 73%, Te 27%"}, {"frequency_cm-1": 269, "symmetry": "A″ (∥ b)", "relative_intensity": 24, "raman_active": true, "kinetic_energy": "S 91%", "motion": "stretches Cu–S"}, {"frequency_cm-1": 269, "symmetry": "A′ (⊥ b)", "relative_intensity": 27, "raman_active": true, "kinetic_energy": "S 79%, Cu 18%", "motion": "stretches Cu–S"}, {"frequency_cm-1": 292, "symmetry": "A′ (⊥ b)", "relative_intensity": 32, "raman_active": true, "kinetic_energy": "S 79%, Ga 20%", "motion": "stretches Ga–S and Cu–S"}, {"frequency_cm-1": 309, "symmetry": "A″ (∥ b)", "relative_intensity": 46, "raman_active": true, "kinetic_energy": "S 90%", "motion": "stretches Ga–S"}, {"frequency_cm-1": 318, "symmetry": "A″ (∥ b)", "relative_intensity": 12, "raman_active": true, "kinetic_energy": "S 76%, Ga 22%", "motion": "stretches Ga–S"}, {"frequency_cm-1": 320, "symmetry": "A′ (⊥ b)", "relative_intensity": 100, "raman_active": true, "kinetic_energy": "S 79%, Ga 20%", "motion": "stretches Ga–S"}]}, "structure": {"cell": {"a": 8.021, "b": 8.025, "c": 6.854, "beta": 124.91}, "sites": [["Cu", "4a", 0, 0.1517, 0], ["Ga", "4a", 0.0433, 0.3916, 0.4996], ["Te", "4a", 0.1456, 0.1189, 0.7502], ["S", "4a", 0.1524, 0.3752, 0.2495]], "relaxed_in": "r²SCAN", "starting_structure": "a calculated one from the Open Quantum Materials Database"}, "ground_state": {"method": "r²SCAN", "program": "dft", "energy_above_hull_meV_per_atom": 40, "magnetic_order": "none"}, "notes_on_the_results": {"notes": ["The Born charges, as means over directions and each element's atoms, are 0.75 for Cu, 2.71 for Ga, −1.27 for Te and −2.19 for S. A line's dipole needn't follow from the mean Born charges, since their principal values run from −1.89 to −0.75 for Te and from −3.28 to −1.42 for S."]}, "run_times": {"this_property": ["r²SCAN DFPT Γ-point phonons, permittivity and Born charges with their ground state (8 atoms, 128 k-points, further k-points of its own for the field's response): 3.0 min on 16 vCPUs (AMD EPYC)."]}}